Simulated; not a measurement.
{"formula": "NbWSeS3", "space_group": "Pm", "property": "orbital make-up of the electronic states", "method": {"name": "r²SCAN+rVV10, with Löwdin's projections of the states", "program": "our DFT code", "known_error": "In our tests on 61 crystals, our DFT code and VASP agreed within 0.05 eV on a centre and 1 point on a share nine times in ten, but another choice of orbitals often changes a share by 10 to 60% of itself, and typically moves a centre by 0.1 eV, or by 0.3 for an early metal's d and 0.7 for a metal's p."}, "notes": ["Our DFT code projects the states on free atoms' orbitals, made orthogonal by Löwdin's method, and our own script averages over energy, so counts and shares are approximate.", "A shell's centre is the mean energy of the middle 80% of its filled states, over all its element's atoms, and its marks are the means around their 10% and 90% points. Its count includes its share of the bonds, so a formally empty shell has one too.", "Energies are from the Fermi level, and states are counted down to −17 eV. A shell may have gaps between its marks, so its centre is a mean and needn't be a level. Weight in a distant band can pull a mark far out, and the centre too.", "Densities of states are of both spins, and are converged to about 5%, except beside narrow peaks and in dips. Those at the Fermi level are averaged over about 0.1 eV, so beside a steep edge they take in its tail.", "The rest of the states lies in shells that aren't named, such as most elements' outer s, or in no orbital, as between the atoms. Most metals' empty p shells aren't projected on, so their neighbours' counts and shares take in part of that weight.", "These states are calculated without spin–orbit coupling, which would split Se 4p and W 5d."], "structure": {"cell": {"a": 5.713, "b": 3.295, "c": 6.476, "beta": 107.09}, "sites": [["Nb", "1a", 0, 0, 0], ["W", "1b", 0.4811, 0.5, 0.0006], ["Se", "1a", 0.7424, 0, 0.271], ["S", "1a", 0.5718, 0, 0.7607], ["S", "1b", 0.0772, 0.5, 0.747], ["S", "1b", 0.2454, 0.5, 0.2525]], "relaxed_in": "r²SCAN+rVV10", "starting_structure": "a calculated one, made by putting other elements into a structure from the Materials Project or the Crystallography Open Database and relaxing it with the learned potential PET-OMat"}, "values": {"filled_shells": {"Nb 4d": {"electrons_per_atom": 4.1, "centre_eV": null, "lower_mark_eV": null, "upper_mark_eV": -0.4}, "W 5d": {"electrons_per_atom": 4.9, "centre_eV": -3.09, "lower_mark_eV": null, "upper_mark_eV": -0.4}, "Se 4p": {"electrons_per_atom": 4.2, "centre_eV": -3.02, "lower_mark_eV": -5.5, "upper_mark_eV": -1.1}, "S 3p": {"electrons_per_atom": 4.3, "centre_eV": -3.33, "lower_mark_eV": -5.5, "upper_mark_eV": -1.2}}, "states_at_the_fermi_level_per_eV_per_atom": 0.38, "mean_states_per_eV_per_atom_in_ranges_from_the_fermi_level": {"−1.5 to 0 eV": 0.58, "−0.3 to 0 eV": 0.47, "0 to 0.3 eV": 0.35, "0 to 1.5 eV": 0.11}, "shares_at_the_fermi_level_percent": {"Nb 4d": 41, "W 5d": 33, "S 3p": 17, "Se 4p": 5, "the rest": 4}, "states_at_the_fermi_level_per_eV_per_atom_of_its_element": {"Nb 4d": 0.92, "W 5d": 0.74, "Se 4p": 0.12, "S 3p": 0.13}}, "ground_state": {"method": "r²SCAN+rVV10", "program": "our DFT code", "energy_above_hull_meV_per_atom": 27, "magnetic_order": "none"}, "notes_on_the_results": {"notes": ["Part of Nb 4d lies far down, among the s bands, which pull its lower mark down to −9.2 eV, and can pull its centre too, which comes out at −3.01 eV, so neither is given as a value.", "Part of W 5d lies far down, among the s bands, which pull its lower mark down to −8.3 eV, so that isn't given as a value.", "Within 1.5 eV of the Fermi level the density of states, per eV and atom and averaged over about 0.1 eV, is highest (0.95) at −1.45 eV. Within 1.5 eV of the Fermi level it is lowest (0.000) at +1.45 eV."]}, "run_times": {"this_property": ["Our DFT code, r²SCAN+rVV10 single point with density of states (6 atoms, 462 k-points, 2,640-point k-mesh for the density of states): 36 s on 16 vCPUs (AMD EPYC)."]}}